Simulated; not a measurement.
{"formula": "HgRuF6", "space_group": "P-1", "property": "effective masses", "method": {"name": "r²SCAN without spin–orbit coupling or phonons, as the bare bands' conductivity masses, averaged over each edge's carriers at 300 K", "program": "The DFT code and BoltzTraP2 26.3.1", "known_error": "We have no test on magnets or on bands as narrow as its holes', whose masses depend strongly on the functional, and whose real carriers often hop as small polarons."}, "notes": ["A carrier's mass is the harmonic mean over directions.", "The distance to the next band is the least at one k-point, among the states within 0.1 eV of the edge.", "A density-of-states mass is that of one band with both spins which would hold as many carriers.", "Spin–orbit coupling on its heavy atoms can change the masses markedly.", "The moments are held in their order, which a real crystal may have lost at 300 K. Another order, even of nearly the same energy, can halve or double a heavy mass.", "Coordinates of k are in the reciprocal axes of the conventional cell.", "The remaining notes are on the crystal's structure and ground state.", "The magnetic orders were compared without spin–orbit coupling, which is strong on Ru, and can change which is lowest.", "r²SCAN can choose the wrong magnetic order, or give one to a crystal that really has none."], "caution": "Some of these results are doubtful; see the notes after them.", "values": {"electron_mass_mₑ": 2.5, "electron_masses_by_direction_mₑ": {"at 21° from the normal to the bc plane": 2.0, "at 22° from [01−1]": 2.2, "at 11° from [011]": 4.3}, "electron_density_of_states_mass_mₑ": 1.8, "effective_density_of_conduction_states_at_300_K_per_cm3": 6e+19, "conduction_bottom_at": "zone-boundary point k = (0, 0.5, −0.5)", "distance_to_the_next_conduction_band_of_its_spin_eV": 0.3, "distance_to_the_conduction_bottom_of_the_other_spin_eV": 0.97, "hole_mass_mₑ": 6.2, "hole_masses_by_direction_mₑ": {"at 6° from a": 3.4, "at 7° from [111]": 6.9, "at 12° from [01−1]": 23}, "hole_density_of_states_mass_mₑ": 5.3, "effective_density_of_valence_states_at_300_K_per_cm3": 3.1e+20, "valence_top_at": "Γ", "distance_to_the_next_valence_band_of_its_spin_eV": 2.69, "distance_to_the_valence_top_of_the_other_spin_eV": 0.7}, "structure": {"cell": {"a": 4.955, "b": 5.223, "c": 5.744, "alpha": 93.22, "beta": 113.94, "gamma": 117.66}, "sites": [["Hg", "1a", 0, 0, 0], ["Ru", "1g", 0, 0.5, 0.5], ["F", "2i", 0.1622, 0.2926, 0.7193], ["F", "2i", 0.1809, 0.438, 0.2732], ["F", "2i", 0.4351, 0.8791, 0.7369]], "relaxed_in": "r²SCAN", "starting_structure": "a calculated one, made by putting other elements into a structure from the Materials Project or the Crystallography Open Database and relaxing it with the learned potential PET-OMat"}, "ground_state": {"method": "r²SCAN", "program": "dft", "energy_above_hull_meV_per_atom": 0, "magnetic_order": "ferromagnetic", "kind_of_order_is_decided_in_this_method": false}, "notes_on_the_results": {"notes": ["The gap of these bands, 0.35 eV, is well under HSE06's, 2.04, so their edges may be other states than the real ones, or have other shapes.", "The remaining notes are on the crystal's structure and ground state.", "The crystal's relaxation began in space group R-3 with 8 atoms in the primitive cell, and didn't keep that symmetry.", "The magnetic order is undecided, since the lowest states are too close to rank with confidence.", "Without a U, the gap in r²SCAN of a compound with moments on an open d shell can be several times too narrow."]}, "run_times": {"this_property": ["r²SCAN single point with band energies, 4 runs (8 atoms, 392 k-points, spin-polarised): from 16 s to 23 s (both of those: bands at 320 k-points) on 16 vCPUs (AMD EPYC), summing to 77 s.", "BoltzTraP2, band interpolation and Boltzmann transport (8 atoms, 3 bands, 507 irreducible k-points): 6 s on 4 vCPUs (AMD EPYC).", "Together these used 21 vCPU-minutes."]}}